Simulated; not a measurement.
{"formula": "Mn3Fe3Te2O16", "space_group": "P1", "property": "magnetic ground state among collinear orders", "method": {"name": "r²SCAN+U (U = 1.7 eV on Mn and 2.5 eV on Fe)", "program": "dft", "known_error": "On oxides and halides with a U in our tests, it told rightly whether a magnet has a net moment or is an antiferromagnet in 158 of 184, missed measured ordered moments by 0.3 μB on average, and gave an order to 10 of 11 that really have none. Its competing phases and elements may have used any of our builds. Put on one zero, their energies agreed within 0.13 meV per atom in nine of ten, but about one magnetic run in fifty ended in another state."}, "notes": ["The moments are spins alone, and a site's is that within a sphere whose radius is about 0.4 of its atom's shortest bond.", "A label such as Mn1 counts that element's sites, in the structure's order.", "The values with spin–orbit coupling rest on a further run, with no atom moved and the spins started along c. All the others leave it out.", "In our tests on oxides, the gap in r²SCAN with a U missed measured ones by 0.5 eV on average, and was about as often too wide as too narrow."], "caution": "Some of these results are doubtful; see the notes after them.", "values": {"magnetic_order": "ferrimagnetic", "kind_of_order_is_decided_in_this_method": false, "net_moment_μB_per_formula_unit": 9.0, "magnetisation_T": 0.38, "site_moments_μB": {"Mn1": 3.3, "Mn2": 2.65, "Mn3": -2.56, "Fe1": -3.93, "Fe2": 3.94, "Fe3": 3.93, "O1": 0.08, "O2": 0.09, "O3": -0.14, "O4": 0.04, "O5": -0.1, "O6": -0.13, "O7": 0.15, "O8": 0.13, "O9": 0.15, "O10": 0.22, "O11": -0.06, "O12": -0.07, "O13": 0.18, "O14": -0.11, "O15": 0.21}, "with_spin_orbit": {"sizes_of_spin_moments_μB": {"Mn": {"from": 2.56, "to": 3.3}, "Fe": 3.93, "O": {"from": 0.0, "to": 0.22}}, "net_spin_moment_μB_per_formula_unit": 9.0}, "without_it_on_the_same_k_points": {"sizes_of_spin_moments_μB": {"Mn": {"from": 2.57, "to": 3.3}, "Fe": 3.93, "O": {"from": 0.0, "to": 0.22}}, "net_spin_moment_μB_per_formula_unit": 9.0}, "list_of_orders": [{"order": "the ground state's order (spins opposed in all of the Fe1–Mn1 pairs at 2.91 Å, all of the Fe3–Mn3 pairs at 2.93 Å, none of the Mn1–Mn2 pairs at 2.99 Å, none of the Fe2–Mn1 pairs at 4.77 Å and all of the Fe1–Fe3 pairs at 4.77 Å)", "energy_meV_per_magnetic_atom": -31}, {"order": "spins opposed in all of the Fe1–Mn1 pairs at 2.91 Å, all of the Fe3–Mn3 pairs at 2.93 Å, none of the Mn1–Mn2 pairs at 2.99 Å, none of the Fe2–Mn1 pairs at 4.77 Å and none of the Fe1–Fe3 pairs at 4.77 Å", "energy_meV_per_magnetic_atom": -31}, {"order": "spins opposed in all of the Fe1–Mn1 pairs at 2.91 Å, all of the Fe3–Mn3 pairs at 2.93 Å, none of the Mn1–Mn2 pairs at 2.99 Å, all of the Fe2–Mn1 pairs at 4.77 Å and all of the Fe1–Fe3 pairs at 4.77 Å", "energy_meV_per_magnetic_atom": -30}, {"order": "Fe opposed to Mn (spins opposed in all of the Fe1–Mn1 pairs at 2.91 Å, all of the Fe3–Mn3 pairs at 2.93 Å, none of the Mn1–Mn2 pairs at 2.99 Å, all of the Fe2–Mn1 pairs at 4.77 Å and none of the Fe1–Fe3 pairs at 4.77 Å)", "energy_meV_per_magnetic_atom": -30}, {"order": "parallel spins", "energy_meV_per_magnetic_atom": 0}]}, "structure": {"cell": {"a": 5.883, "b": 5.925, "c": 9.127, "alpha": 91.4, "beta": 90.98, "gamma": 119.55}, "sites": [["Mn", "1a", 0, 0, 0], ["Mn", "1a", 0.009, 0.5078, 0.0051], ["Mn", "1a", 0.181, 0.3374, 0.5047], ["Fe", "1a", 0.4994, 0.0099, 0.0052], ["Fe", "1a", 0.6752, 0.8297, 0.5043], ["Fe", "1a", 0.6768, 0.336, 0.5007], ["Te", "1a", 0.1676, 0.8228, 0.2813], ["Te", "1a", 0.5, 0.5044, 0.7813], ["O", "1a", 0.012, 0.9859, 0.3937], ["O", "1a", 0.0197, 0.5118, 0.3947], ["O", "1a", 0.146, 0.8166, 0.9055], ["O", "1a", 0.1871, 0.3581, 0.8909], ["O", "1a", 0.2996, 0.1078, 0.1458], ["O", "1a", 0.3061, 0.674, 0.135], ["O", "1a", 0.342, 0.6325, 0.6351], ["O", "1a", 0.3437, 0.2099, 0.6372], ["O", "1a", 0.488, 0.9835, 0.3912], ["O", "1a", 0.4839, 0.4839, 0.4012], ["O", "1a", 0.6555, 0.8249, 0.8915], ["O", "1a", 0.6583, 0.3444, 0.8946], ["O", "1a", 0.7862, 0.6409, 0.648], ["O", "1a", 0.8536, 0.1834, 0.0921], ["O", "1a", 0.8596, 0.1781, 0.5935], ["O", "1a", 0.8709, 0.6516, 0.1423]], "relaxed_in": "r²SCAN+U (U = 1.7 eV on Mn and 2.5 eV on Fe)", "starting_structure": "a calculated one from the Alexandria database"}, "ground_state": {"method": "r²SCAN+U", "program": "dft", "energy_above_hull_meV_per_atom": 106}, "notes_on_the_results": {"notes": ["By their coarse meshes of k-points, the list's energies can be several meV off.", "The magnetic order is undecided, since the lowest states are too close to rank with confidence. One of them has opposed spins and no net moment, and the values are for another. Spins are opposed in all of the Fe1–Mn1 pairs at 2.91 Å and in all of the Fe3–Mn3 pairs at 2.92 Å.", "This is the lowest state found from 47 collinear starts. The list's distances and energies, per Mn or Fe atom, are from rougher runs with fewer k-points, on the structure relaxed from parallel spins. With the two compared states relaxed and with the full k-points, this state lies 33 meV per Mn or Fe atom below parallel spins. The gap depends on the order: in r²SCAN+U and on the same k-points, another state, with opposed spins and no net moment, has a gap that is 0.09 eV narrower. The list leaves out further states, from −29 up.", "The electrons with a U may settle in several states, and this is the lowest that a search found in this cell."]}}